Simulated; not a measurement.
{"formula": "SrGeTeO6", "space_group": "P-31c", "property": "electric field gradients and quadrupole couplings", "method": {"name": "r²SCAN", "program": "dft", "known_error": "In our tests on 74 crystals, 83 quadrupole couplings of various elements lay typically 10% from the measured ones, and within 25% four times in five, though small ones can be far off."}, "notes": ["The gradients are for atoms at rest. Vzz is the tensor's principal value of largest size. A coupling is the size of eQVzz/h, for the isotope's tabulated quadrupole moment Q (Stone, IAEA, INDC(NDS)-0833, 2021).", "Spin–orbit coupling is left out, which can move the gradients at and beside Te. In our tests it moved some heavy elements' by next to nothing, and Bi's in Bi₂Se₃ by over half.", "The remaining notes are on the crystal's structure and ground state.", "The gap in r²SCAN is typically 20 to 30% too narrow, by our tests."], "caution": "Some of these results are doubtful; see the notes after them.", "structure": {"cell": {"a": 5.079, "c": 10.883}, "sites": [["Sr", "2b", 0, 0, 0], ["Ge", "2c", "1/3", "2/3", 0.25], ["Te", "2d", "2/3", "1/3", 0.25], ["O", "12i", 0.0041, 0.3823, 0.1511]], "relaxed_in": "r²SCAN", "starting_structure": "a calculated one from the Alexandria database"}, "values": {"sites": {"Sr": {"Vzz_1e21_V_per_m2": -5.9, "asymmetry": 0.0, "isotope": "87Sr", "quadrupole_coupling_size_MHz": 43.5, "highest_NQR_line_MHz": 7.26}, "Ge": {"Vzz_1e21_V_per_m2": 1.16, "asymmetry": 0.0, "isotope": "73Ge", "quadrupole_coupling_size_MHz": 5.51, "highest_NQR_line_MHz": 0.918}, "Te": {"Vzz_1e21_V_per_m2": 2.91, "asymmetry": 0.0}, "O": {"Vzz_1e21_V_per_m2": 10.1, "asymmetry": 0.85, "Vzz_axis": "at 57° to its shortest bond (to Ge)", "isotope": "17O", "quadrupole_coupling_size_MHz": 6.24, "highest_NQR_line_MHz": 1.69}}}, "ground_state": {"method": "r²SCAN", "program": "dft", "energy_above_hull_meV_per_atom": 0, "magnetic_order": "none"}, "notes_on_the_results": {"notes": ["By Löwdin's projections, O's p orbital along the axis of Vzz holds 1.50 electrons, and the two across it 1.77 each on average. These counts move charge from anions to cations, so they compare only between sites with like neighbours, and to about 0.03 electron. In our tests such counts followed large changes of a gradient, but not always those of about 10%.", "Where the asymmetry is near 1, Vzz's sign and axis say little."]}, "run_times": {"this_property": ["r²SCAN single point with electric field gradients (18 atoms, 256 k-points): 16 s on 4 vCPUs (AMD EPYC).", "r²SCAN single point (18 atoms, 256 k-points): 21 s on 4 vCPUs (AMD EPYC).", "Together these used 2.5 vCPU-minutes."]}}